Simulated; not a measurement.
{"property": "capture of carriers at a defect's level", "host": "diamond", "formula": "C", "space_group": "Fd-3m", "defect": "Ag on a site of C", "symbol": "Ag_C", "level": "(+2/+1)", "series": ["Capture at the levels of Ag_C in diamond", "Capture at the (+2/+1) level of Ag_C in diamond, alone and with a neighbouring defect", "Capture at the (+2/+1) level of defects on a site of C in diamond", "Capture at the (+2/+1) level of Ag on a group-IV site, in several hosts"], "method": "Every value is calculated by DFT, and not measured, in our plane-wave PAW DFT code. Each is under its method's name: the screened hybrid HSE06; DD-r²SCAN, which is r²SCAN with a share of 1/ε∞ = 0.173 of unscreened exact exchange; the middle-range hybrid HISS; or plain r²SCAN, whose gap is too narrow. The cell has 216 sites, on r²SCAN's lattice, with a shifted 2×2×2 k-mesh and smooth cutoffs centred on 390 eV (HSE06 and HISS) and 420 eV (DD-r²SCAN and r²SCAN). Each charge's start came from a search of many sites, shapes and spins in r²SCAN and HSE06. HSE06 relaxed those starts. To find two states that a downhill path joins, one charge's structure is then given the other charge and relaxed. Each method relaxed both states at those spins, and followed each along the line through the minima, with closed shells kept unpolarised. Lower electronic states were searched for at both minima's structures, and not at the other points. The points take a looser SCF tolerance than the default, which moved a test's energy by under 0.2 meV. Where the carrier leaves its orbital on the defect, the difference of the two curves is extended as a straight line. Levels have Kumagai and Oba's correction (Phys. Rev. B 89, 195205), and count from that method's own band edges. Cross-sections follow Alkauskas, Yan and Van de Walle (Phys. Rev. B 90, 075202), on each method's anharmonic curves. All take HSE06's electron–phonon coupling with the bands within 26 meV of the edge, uncorrected for the cell's charge, and a point charge's Sommerfeld factor at HSE06's harmonic mean mass. That analysis is by our own code. There is no spin–orbit coupling, dispersion term, vibrational entropy or narrowing of the gap by vibrations.", "lab_check": {"result": "This kind missed most of the marks that were set before it was compared with measurements. Only its levels passed. The figures are HSE06's, mostly for Si, Ge and GaN, and no gate oxide or silicon nitride was checked.", "levels": "Passed in HSE06 and DD-r²SCAN, and missed in the other two. 55 of 57 were found, and missed by 0.13 eV on average (10% of the gap), and by up to 0.67. DD-r²SCAN's missed by 0.13, HISS's by 0.18 and r²SCAN's by 0.28. Differences within a host missed by 0.14 eV, which is 90% of their mean size, though those over 0.2 eV had the right sign in 93% of pairs. The only three in oxides (Ga₂O₃ and ZnO) were all about 0.4 eV too shallow (34 to 71% of their depth). HSE06's gaps of GaN and AlN are 8% too narrow, and the other hybrids' 5 to 16% too wide. Oxides' gaps may be further off.", "relaxation_energies": "Missed. 20 were too large by 0.17 eV on average (53% of the measured mean), as an offset and not a factor, and the other hybrids' were larger still. In GaN about 0.07 eV of that comes from how the measured ones are defined. Changes within a host were good to 28%, and those over 0.1 eV had the right sign in 96% of pairs. Ten phonon energies were 37% too low, largely as they leave out the ions beyond the cell.", "light": "Missed. All 16 energies were too low, by 0.45 eV on average (17%; DD-r²SCAN's missed by 12% and HISS's by 11%) and by up to 1.3 in ZnO, though changes over 0.2 eV within a host all had the right sign. Ten widths in GaN were within 11% on average, but their order was unreliable.", "cross_sections": "Missed badly. 30 of 44 got a value. The 16 that release under three times their relaxation energy were off by a median factor of 10, and by up to 10⁵. The other 14 were off by a median factor of about 6,000, and by up to 10¹⁰ or more, nearly all too low, as were all 7 at attractive centres.", "barriers": "Missed. The cross-sections' own had a value for only 11, which missed by 0.02 eV on average, or as much as their size. Of the 16 classical barriers on the curves, 8 were under 0.1 eV, and the rest were 0.12 to 2.3 eV. So a high barrier or a small cross-section here doesn't show that the real capture is slow."}, "known_error": "A random sample, of 69 levels of 25 defects, was repeated in HSE06 in a cell about twice as large, at one k-point. In gaps over 2 eV the levels moved by 0.3% of the gap on average, the relaxation energies by 1.5% of their mean and the barriers by 5% of theirs. In narrower gaps those were 1.3%, 7% and 27%, the last mostly in a few cases. Cross-sections typically moved under twofold, but at worst by over 10⁵ (in Ge). By the later, fuller set of those repeats, about one in nine distances between the minima, and one in seven Huang–Rhys factors, moved by 10% or more. Searching 26 crossings in all coordinates changed their barriers by about 20% of their mean, and lowered 5 by over 0.1 eV. In a small cell, VASP's HSE06 repeated 172 sums of the two relaxation energies to 0.3% of their mean in the wider gaps, and to 0.5% in the narrower. In one more it ended in another electronic state, and was 55% higher. A barrier that rests on an extended curve is rough. Searching 47 defects again, with three times the random moves, found a state that was over 0.1 eV lower at 5 of their 154 stable charges (3%), all in oxides.", "definitions": "Q is the mass-weighted distance along the straight line from the higher charge's minimum (x = 0) to the lower's (x = 1). A charge's relaxation energy is its energy at the other's structure above its own minimum. Its phonon energy is from the cell's curvature along Q about that minimum, and its Huang–Rhys factor counts the phonons in its relaxation. A barrier on the curves is the least classical energy at which the two states meet, with the carrier at its band's edge. Tunnelling or a crossing off the line can make a real activation energy far lower, and a repulsive centre's field adds to it. Marcus's is (released − λ)²/4λ, for the mean relaxation energy λ, where the two are within twofold. A capture is inverted if it releases more than the final charge's relaxation energy. Light's energies are vertical ones, between the level and that band's edge. They're given where they lie in the gap and both charges keep the carrier on the defect, and don't show that it glows. A width is at half height, for a Gaussian. It takes one vibration along the line for all those in the cell, and so is narrower than they would give wherever soft and stiff ones both take part. A cross-section is for direct capture by many phonons alone, into one final structure, and is the coefficient over √(3kT/m), with the density-of-states mass. It leaves out capture through excited or hydrogen-like states, other vibrations, Auger capture and light, so a real one can be far larger. The carrier is taken to be in its band, though many oxides trap holes by themselves. A host's atom between the sites, with an empty site beside it, has sometimes just swung aside by about 1 Å, with its bonds whole. A small v is a vacancy.", "notes_with_values_in_HSE06_unless_they_name_another_method": ["Some of these results are doubtful; see the notes after them."], "band_gap_eV": {"HSE06": 5.29, "DD-r²SCAN": 5.59, "HISS": 6.02, "r²SCAN": 4.36}, "level_above_valence_band_eV": {"HSE06": 0.39, "DD-r²SCAN": 0.47, "HISS": 0.5, "r²SCAN": 0.09}, "distance_between_the_minima_u½Å": {"HSE06": 1.2, "DD-r²SCAN": 1.2, "HISS": 1.3, "r²SCAN": 1.11}, "longest_move_of_an_atom_Å": {"HSE06": 0.1, "DD-r²SCAN": 0.1, "HISS": 0.11, "r²SCAN": 0.09}, "states": [{"charge": 2, "net_spin_μB": 1, "structure_in_HSE06": "One Ag lies on a 4-fold site of C, with 12 C at 1.89 to 2.56 Å. Only an atom's twelve nearest neighbours are counted, and others may be as near as the last.", "relaxation_energy_eV": {"HSE06": 0.18, "DD-r²SCAN": 0.18, "HISS": 0.2, "r²SCAN": 0.13}, "phonon_energy_meV": {"HSE06": 33, "DD-r²SCAN": 33, "HISS": 33, "r²SCAN": 31}, "Huang_Rhys_factor": {"HSE06": 5.4, "DD-r²SCAN": 5.4, "HISS": 6.2, "r²SCAN": 4.1}}, {"charge": 1, "net_spin_μB": 2, "structure_in_HSE06": "One Ag lies on a 4-fold site of C, with 12 C at 1.89 to 2.59 Å. Only an atom's twelve nearest neighbours are counted, and others may be as near as the last.", "relaxation_energy_eV": {"HSE06": 0.18, "DD-r²SCAN": 0.18, "HISS": 0.2, "r²SCAN": 0.15}, "phonon_energy_meV": {"HSE06": 33, "DD-r²SCAN": 34, "HISS": 33, "r²SCAN": 34}, "Huang_Rhys_factor": {"HSE06": 5.3, "DD-r²SCAN": 5.5, "HISS": 6.2, "r²SCAN": 4.2}}], "electron_capture": {"reaction": "Ag_C(+2) + e⁻ → Ag_C(+1)", "centre": "attractive", "energy_released_eV": {"HSE06": 4.9, "DD-r²SCAN": 5.12, "HISS": 5.52, "r²SCAN": 4.27}, "barrier_rests_on_an_extended_curve_in": "HSE06, DD-r²SCAN, HISS and r²SCAN", "barrier_on_the_curves_eV": {"HSE06": "over 2.5", "DD-r²SCAN": "over 2.5", "HISS": "over 2.5", "r²SCAN": "over 2.5"}, "Marcus's_barrier_eV": {"HSE06": "over 2.5", "DD-r²SCAN": "over 2.5", "HISS": "over 2.5", "r²SCAN": "over 2.5"}, "emitted_light_eV": {"HSE06": 4.72, "DD-r²SCAN": 4.93, "HISS": 5.32, "r²SCAN": 4.12}, "its_width_at_0_K_eV": {"HSE06": 0.17, "DD-r²SCAN": 0.18, "HISS": 0.18}, "absorbed_light_that_frees_the_carrier_eV": {"HSE06": 5.08, "DD-r²SCAN": 5.3, "HISS": 5.73}, "doubts_on_the_cross_section": "In HSE06 the capture releases over three times its relaxation energy, where one vibration gives far too little, and other routes usually take over. The coupling is that of one of several orbitals of nearly the same energy, so the carrier's own may differ. An attractive centre often captures much faster through its hydrogen-like states.", "direct_multiphonon_cross_section_at_300_K_cm²": {"HSE06": "under 1e-24", "DD-r²SCAN": "under 1e-24", "HISS": "under 1e-24", "r²SCAN": "under 1e-24"}, "in_HSE06": {"coupling_eV_per_u½Å": 0.021, "coupling_taken_at": "Ag_C(+2)", "Sommerfeld_factor_at_300_K": 34.0}}, "hole_capture": {"reaction": "Ag_C(+1) + h⁺ → Ag_C(+2)", "centre": "repulsive", "energy_released_eV": {"HSE06": 0.39, "DD-r²SCAN": 0.47, "HISS": 0.5, "r²SCAN": 0.09}, "barrier_rests_on_an_extended_curve_in": "HSE06, DD-r²SCAN, HISS and r²SCAN", "barrier_on_the_curves_eV": {"HSE06": 0.07, "DD-r²SCAN": "0.1 to 0.3, by where the extension begins", "HISS": "0.1 to 0.3, by where the extension begins", "r²SCAN": 0.01}, "Marcus's_barrier_eV": {"HSE06": 0.07, "DD-r²SCAN": 0.11, "HISS": 0.1, "r²SCAN": 0.0}, "emitted_light_eV": {"HSE06": 0.22, "DD-r²SCAN": 0.29, "HISS": 0.29}, "absorbed_light_that_frees_the_carrier_eV": {"HSE06": 0.57, "DD-r²SCAN": 0.65, "HISS": 0.7, "r²SCAN": 0.23}, "doubts_on_the_cross_section": "The coupling is that of one of several orbitals of nearly the same energy, so the carrier's own may differ.", "direct_multiphonon_cross_section_at_300_K_cm²": {"HSE06": 7.6e-19, "r²SCAN": 1.6e-18}, "in_HSE06": {"coupling_eV_per_u½Å": 0.025, "coupling_taken_at": "Ag_C(+2)", "Sommerfeld_factor_at_300_K": 0.00097, "coefficient_at_300_K_cm³_per_s": 1.1e-11, "cross_section_cm²": {"150 K": 5.3e-20, "450 K": 2.8e-18}, "its_activation_energy_near_300_K_eV": 0.09}}, "agreement_between_methods": {"the_level_lies": {"in the gap's lower half": "HSE06, DD-r²SCAN, HISS and r²SCAN"}, "the_lower_barrier_on_the_curves_is": {"the hole's": "HSE06 and r²SCAN"}, "the_electron's_capture_is": {"inverted": "HSE06, DD-r²SCAN, HISS and r²SCAN"}, "the_hole's_capture_is": {"inverted": "HSE06, DD-r²SCAN and HISS", "not inverted": "r²SCAN"}, "range_of_λ_among_the_hybrids_as_percent_of_its_mean": 15}, "atoms_in_HSE06": {"orbital_that_takes_the_carrier": "By Löwdin's projections at x = 0.5 and one k-point, which can make like atoms differ, it has 28% on C4 (mostly p), 27% on C3 (mostly p) and 12% on Ag1 (mostly d), and 5% on the half of the atoms that is furthest from the defect.", "bonds_and_near_distances_that_change_most_Å_from_+2_to_+1": ["C3–C4 3.03 → 3.15", "C5–Ag1 2.525 → 2.594", "C7–Ag1 2.555 → 2.624", "C8–Ag1 2.556 → 2.624", "C6–Ag1 2.526 → 2.594", "C10–Ag1 2.557 → 2.497", "C9–Ag1 2.556 → 2.497"], "columns": "atom | place at x = 0, in Å from the defect's middle | move to x = 1, in Å | moments at x = 0 and 1, in μB", "nearest_atoms": ["Ag1 | 0.00 0.00 0.00 | 0.00 0.00 0.10 | 0.17 0.38", "C1 | -1.09 1.09 -1.09 | 0.05 -0.05 0.00 | 0.35 0.29", "C2 | 1.14 -1.14 -1.00 | -0.04 0.04 0.00 | 0.03 -0.05", "C3 | 1.14 1.00 1.14 | 0.04 0.04 0.00 | 0.03 0.29", "C4 | -1.00 -1.14 1.14 | -0.04 -0.04 0.00 | 0.02 0.29", "C5 | 0.03 1.78 -1.78 | 0.01 -0.01 -0.01 | 0.03 0.03", "C6 | -1.79 -0.03 -1.78 | 0.01 0.00 -0.01 | 0.03 0.03", "C7 | 1.86 -0.06 -1.75 | -0.01 0.01 -0.01 | 0.00 0.00", "C8 | 0.06 -1.86 -1.75 | -0.01 0.01 -0.01 | 0.00 0.00", "C9 | 0.06 1.75 1.86 | 0.01 0.01 0.00 | 0.00 0.02", "C10 | -1.75 -0.06 1.86 | -0.01 -0.01 0.00 | 0.00 0.02"]}, "curves_in_HSE06": {"columns": "x | Q in u½Å | the cell's energy in eV above its own minimum, of Ag_C(+2) | of Ag_C(+1). Brackets mark a point that the curve leaves out, as one charge's electrons are changing their state there or before it, and a dash one that wasn't obtained.", "points": ["-3.46 | -4.14 | 2.609 | –", "-2.60 | -3.11 | 1.415 | –", "-1.76 | -2.10 | 0.620 | –", "-0.87 | -1.05 | 0.146 | (0.353)", "0.00 | 0.00 | 0.000 | 0.175", "0.25 | 0.30 | 0.011 | 0.100", "0.50 | 0.60 | 0.045 | 0.046", "0.75 | 0.90 | 0.103 | 0.012", "1.00 | 1.20 | (0.178) | 0.000", "1.87 | 2.24 | (0.309) | 0.155", "2.70 | 3.22 | – | 0.618", "3.51 | 4.20 | – | 1.409", "4.37 | 5.22 | – | 2.603"]}, "host_crystal": {"primitive_cell_Å": ["0.0000 1.7799 -1.7799", "-1.7799 -1.7799 0.0000", "0.0000 1.7799 1.7799"], "supercell_matrix": [[-3, 0, 3], [-3, 0, -3], [-3, -6, -3]], "nearest_image_Å": 10.7, "means_over_directions_in_r²SCAN": {"optical_permittivity": 5.78, "static_permittivity": 5.78}, "masses_of_one_band_and_valley_in_HSE06": {"electron": {"density_of_states": 0.48, "harmonic_mean": 0.37}, "hole": {"density_of_states": 0.61, "harmonic_mean": 0.33}}}, "notes_on_the_results": {"notes_with_values_in_HSE06_unless_they_name_another_method": ["In the search for starts Ag_C(+1) had another spin within 0.1 eV, so its spin is undecided.", "In HSE06, DD-r²SCAN, HISS and r²SCAN the carrier changes its orbital on the defect between the minima. The curves keep to one orbital, so barriers beyond that change are less sure.", "In DD-r²SCAN and HISS the range of the hole's barrier includes an extension from a point at which two orbitals seem to mix, which tends to be too high."]}, "run_times": ["HSE06 relaxation and search for lower electronic states in our DFT code, 3 runs (216 atoms): 26 to 56 s each on one H100.", "HSE06 in our DFT code: both charges' relaxations, the points of both curves, and the searches for lower electronic states (216 atoms): 225 s on one H100.", "HSE06 relaxation of the perfect supercell, and band edges in the primitive cell, in our DFT code (216 atoms): 9 s on one H200.", "HSE06 electron–phonon couplings with the band edges in our DFT code (216 atoms): 147 s on one H100.", "DD-r²SCAN in our DFT code: both charges' relaxations, the points of both curves, and the searches for lower electronic states (216 atoms): 300 s on one H100.", "DD-r²SCAN relaxation of the perfect supercell, and band edges in the primitive cell, in our DFT code (216 atoms): 13 s on one H100.", "HISS in our DFT code: both charges' relaxations, the points of both curves, and the searches for lower electronic states (216 atoms): 283 s on one H100.", "HISS relaxation of the perfect supercell, and band edges in the primitive cell, in our DFT code (216 atoms): 27 s on one H200.", "r²SCAN in our DFT code: both charges' relaxations, the points of both curves, and the searches for lower electronic states (216 atoms): 1,411 s on 32 vCPUs (AMD EPYC 9755).", "r²SCAN relaxation of the perfect supercell, and band edges in the primitive cell, in our DFT code (216 atoms): 27 s on 32 vCPUs (AMD EPYC 9755)."]}